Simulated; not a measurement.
{"formula": "Sr2Mg3H10", "space_group": "C2/m", "property": "large polarons", "method": {"name": "r²SCAN, by Fröhlich's model and Feynman's solution of it, from the band masses, the Born charges and the vibrations at Γ", "program": "dft", "known_error": "In our tests on six simple semiconductors and halides, the electrons' coupling lay within 20% of the value that follows from measurements in five (listed by Devreese, arXiv:cond-mat/0004497) and was half of it in CuCl (whose measured phonon we took from memory), and holes, edges of d or f bands and compounds of Pb, Bi or Po weren't tested."}, "notes": ["Masses are in electron masses, at the polar phonons' energy from each band edge, and α is the Fröhlich coupling. The model leaves out short-range forces, which can trap a carrier whatever its α.", "Here k is in the reciprocal vectors of the cell that is given.", "The remaining notes are on the crystal's structure and ground state.", "The gap in r²SCAN is typically 20 to 30% too narrow, by our tests."], "caution": "Some of these results are doubtful; see the notes after them.", "values": {"electron_frohlich_coupling": null, "electron_polaron_binding_meV": null, "electron_polaron_mass_m_e": null, "hole_frohlich_coupling": null, "hole_polaron_binding_meV": null, "hole_polaron_mass_m_e": null, "mean_longitudinal_polar_phonon_meV": null}, "structure": {"cell": {"a": 17.508, "b": 5.68, "c": 7.419, "beta": 111.31}, "sites": [["Sr", "4i", 0.1161, 0, 0.7211], ["Sr", "4i", 0.2196, 0, 0.3145], ["Mg", "4g", 0, 0.2428, 0], ["Mg", "4i", 0.3251, 0, 0.9805], ["Mg", "4i", 0.4247, 0, 0.5515], ["H", "4e", 0.25, 0.25, 0], ["H", "4h", 0, 0.2695, 0.5], ["H", "4i", 0.0157, 0, 0.1886], ["H", "4i", 0.262, 0, 0.7124], ["H", "4i", 0.3645, 0, 0.2574], ["H", "4i", 0.4791, 0, 0.8224], ["H", "8j", 0.1134, 0.2291, 0.0277], ["H", "8j", 0.1534, 0.2561, 0.4825]], "relaxed_in": "r²SCAN", "starting_structure": "a calculated one from the Materials Project"}, "ground_state": {"method": "r²SCAN", "program": "dft", "energy_above_hull_meV_per_atom": 1, "magnetic_order": "none"}, "notes_on_the_results": {"notes": ["A vibration at Γ is imaginary, at 128i cm⁻¹, so the crystal would distort. That vibration's kinetic energy is 63% H and 35% Sr.", "ε∞ is 3.97. What follows is for the undistorted crystal, and leaves out any vibration that stays imaginary with the long wave's own field. By the others, 1/ε∞ − 1/ε₀, as a mean over directions, is 0.213. The longitudinal polar modes that screen most lie between 20 and 169 meV. One mean stands for them only roughly. Of all this, only ε∞ counts as a value.", "Electrons, at the zone-boundary point k = (0, 0, 0.5): the conductivity mass is 0.50, and α uses ⟨√m⟩² = 0.79. Summed over the polar modes, α is 2.70, and with a mean phonon of 78 meV the length √(ħ/2mω) is 7.8 Å. The polaron is bound by 220 meV, and its mass is 0.82. By direction and band, the masses run from about 0.45 to 6.8 or more, so one mass stands for them only roughly. None of these numbers for the electrons counts as a value, since the crystal would distort, and since their band is so far from a parabola that the fitted conductivity mass may be far too light, and since in r²SCAN another valley at the zone-boundary point k = (1, 0, −0.5), or a flat stretch of the band, lies within 0.05 eV of their edge, and the model leaves that out.", "Holes, at a point near k = (1, 0.3, 0): the conductivity mass is 1.1, and α uses ⟨√m⟩² = 1.2. Summed over the polar modes, α is 3.41, and with a mean phonon of 78 meV the length √(ħ/2mω) is 6.3 Å. The polaron is bound by 279 meV, and its mass is 2.6. By direction and band, the masses run from about 0.79 to 2.6 or more, so one mass stands for them only roughly. None of these numbers for the holes counts as a value, since the crystal would distort."]}, "run_times": {"this_property": ["r²SCAN DFPT Γ-point phonons, permittivity and Born charges with their ground state (30 atoms, 36 k-points, further k-points of its own for the field's response): 43 s on 16 vCPUs (AMD EPYC).", "r²SCAN single point with band energies, 2 runs (30 atoms, 36 k-points): 9 s (bands at 105 k-points) and 13 s (bands at 196 k-points) on 16 vCPUs (AMD EPYC).", "r²SCAN single point with band energies, 2 runs (30 atoms, 36 k-points, bands at 5 k-points): 14 to 36 s each on 4 vCPUs.", "Together these used 21 vCPU-minutes."]}}